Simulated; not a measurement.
{"formula": "KIn4I5", "space_group": "I4/m", "property": "effective masses", "method": {"name": "r²SCAN+rVV10 without spin–orbit coupling or phonons, as the bare bands' conductivity masses, averaged over each edge's carriers at 300 K", "program": "The DFT code and BoltzTraP2 26.3.1", "known_error": "In our tests against HSE06 with spin–orbit coupling, r²SCAN's mean masses were 8% off for the electrons of 12 semiconductors and 13% off for the holes of nine, which were mostly too light."}, "notes": ["A carrier's mass is the harmonic mean over directions.", "The distance to the next band is the least at one k-point, among the states within 0.1 eV of the edge.", "Spin–orbit coupling on its heavy atoms can change the masses markedly.", "Coordinates of k are in the reciprocal axes of the conventional cell.", "The remaining notes are on the crystal's structure and ground state.", "The gap of a halide in r²SCAN+rVV10 is typically 25 to 35% too narrow, by our tests."], "structure": {"cell": {"a": 10.943, "c": 6.903}, "sites": [["K", "2a", 0, 0, 0], ["In", "8h", 0.2002, 0.3978, 0], ["I", "2b", 0, 0, 0.5], ["I", "8h", 0.0998, 0.6992, 0]], "relaxed_in": "r²SCAN+rVV10", "starting_structure": "a calculated one from the Alexandria database"}, "values": {"electron_mass_mₑ": 0.37, "electron_masses_by_direction_mₑ": {"in the ab plane": 0.44, "along c": 0.28}, "electron_density_of_states_mass_mₑ": 0.93, "effective_density_of_conduction_states_at_300_K_per_cm3": 2.3e+19, "conduction_bottom_at": "zone-boundary point k = (0.5, 0, 0.5)", "distance_to_the_next_conduction_band_eV": 0.39, "hole_mass_mₑ": 0.47, "hole_masses_by_direction_mₑ": {"in the ab plane": 0.74, "along c": 0.27}, "hole_density_of_states_mass_mₑ": 1.4, "effective_density_of_valence_states_at_300_K_per_cm3": 4e+19, "valence_top_at": "zone-boundary point k = (0.5, 0, 0.5)", "distance_to_the_next_valence_band_eV": 0.31}, "ground_state": {"method": "r²SCAN+rVV10", "program": "dft", "energy_above_hull_meV_per_atom": 53, "magnetic_order": "none"}, "run_times": {"this_property": ["r²SCAN+rVV10 single point with band energies (10 atoms, 32 k-points, bands at 28 k-points): 13 s on 4 vCPUs (Intel Xeon).", "r²SCAN+rVV10 single point with band energies, 5 runs (10 atoms, 32 k-points): from 15 s (bands at 261 k-points) to 34 s (bands at 132 k-points) on 16 vCPUs (Intel Xeon), summing to 2.1 min.", "BoltzTraP2, band interpolation and Boltzmann transport (10 atoms, 5 bands, 662 irreducible k-points): 11 s on 4 vCPUs (AMD EPYC).", "Together these used 35 vCPU-minutes."]}}